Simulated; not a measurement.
{"step": "CH3OH* → CH3O* + H*", "covered_by": "acac*, 4 in the cell, or 2.5 a nm²", "abbreviations": {"acac": "acetylacetonate, C5H7O2"}, "face": "Ru(0001)", "about": "Part of a network of reactions for the thermal atomic layer deposition of Ru on itself. The slab was cut from the crystal at rev-vdW-DF2's lattice (a = 2.711, c = 4.276 Å), and is 6.4 Å thick, with its lowest 50% of atoms held. In rev-vdW-DF2's tests of this slab with Cl, CO and an adatom, a finer k-mesh than the energies' moved an energy of adsorption by up to 0.01 eV (0.5%), a wider cell (where the site was the same) by 0.01 eV (0.6%), and more held layers by 0.07 eV (3.3%), where the percentages are of those energies' mean size.", "method": "Plane-wave PAW DFT in our DFT code. rev-vdW-DF2 made the structures and vibrations, from starts that learned potentials proposed, and r²SCAN+rVV10, optB88-vdW and RPBE are single points on those structures. optB88-vdW is close kin to rev-vdW-DF2, so their agreement shows little. RPBE has no dispersion, so it binds large fragments too weakly, to the slab and to each other. A star marks what is adsorbed. Energies are electronic, with no zero-point energy unless they say so. PET-MAD ran with D3 dispersion. The slab is Ru100, with its lowest 50 atoms held, in a cell of 1.59 nm² by 25 Å, with a dipole correction. Its k-mesh is 2×2 shifted for structures and 3×3 shifted for energies, which are extrapolated from a Gaussian smearing of 0.2 eV. Each energy had a search for lower electronic states. rev-vdW-DF2's also tested for a magnet, and the other methods have spin only where it found one. In a bond or a structure the slab's atoms are marked (s) and the layer's (l), and z is from the slab's highest atom under the layer alone. Atoms count as bonded within 1.22 times the sum of their covalent radii plus 0.1 Å, and hollows of different stacking aren't told apart. Wavenumbers are with the slab held still, so by the reduced mass the stretch of a bond to one of its atoms is too low, by up to about half where that atom is much the lighter. The layer is held still too, so the stretch of a heavy atom's bond to one of its light atoms can be several times too low. The layer's copies are spectators, and whatever the equation names is added to them. Every structure has that same count, which stay whole on the slab but are arranged anew, and its energy is taken against the layer alone, as its own search arranged it, which needn't be the lowest way. What is added can squeeze the spectators into the rest of a small cell, which can cost more than on a wide face at this coverage. Only a metal atom that is added, bare or in a complex, may bond to spectators, and not if one of its ligands is their like. Any other bond to one counts as another species, and so as another step. Whether such a layer would form, or last at a process's temperature, isn't tested here. Each reactant and product is at its lowest found, in a cell of its own with the whole layer.", "the_layer_alone_in_rev-vdW-DF2": {"copies_by_their_bonds": {"C to 1 Ru (×2); O to 1 Ru (×2)": 2, "C to 1 Ru (×3); O to 1 Ru; O to 2 Ru": 1, "C to 1 Ru; H to 1 Ru (×2); O to 1 Ru (×2)": 1}}, "search": "The learned potential PET-MAD began 18 scans and 40 guesses with the bonds half made, tried tops in 64 further arrangements of the spectators, and refined the lowest. DFT tried 3 of its lowest paths, and a lower one may exist. Moves between sites, of the spectators too, are taken to be faster than the step.", "known_errors": ["Against 15 barriers of small molecules on Ru, Rh, Ir and NiAl, derived from measurements (three are those of functionals that match molecular beams, one of them RPBE), the mean absolute error was 0.41 eV (46% of the mean size) in rev-vdW-DF2, 0.50 (55%) in r²SCAN+rVV10, 0.35 (39%) in optB88-vdW and 0.16 (18%) in RPBE. On average rev-vdW-DF2 put the 7 from the gas 0.56 eV (77%) too low, the 5 splittings on the surface 0.29 eV (31%) too low and the 3 recombinations 0.28 eV (22%) too high. In rev-vdW-DF2, 29 differences between them of over 0.2 eV (0.87 on average) were 58% off, and 86% had the right sign. So rev-vdW-DF2 missed our pass mark (0.2 eV and 25%, with differences under 50% off and 85% right in sign). RPBE met it. Trends between faces are barely tested. No measured case had a halogen, a precursor or a large ligand, or was on Mo or a silicide.", "That check is of clean faces. Among spectators only two values were checked, water's binding among O on Ru and CO's barrier to burning among O on Rh (with 0.44 of a layer, against the measured 0.5), and the mean absolute error was 0.18 eV (20% of the mean size) in rev-vdW-DF2, 0.33 (37%) in r²SCAN+rVV10, 0.18 (21%) in optB88-vdW and 0.27 (30%) in RPBE. These are too few for a pass.", "A lower arrangement may exist. A fragment that is no step's reactant has seldom had such a start.", "Of 161 random states and tops on covered faces, a search twice as long from another seed found one lower by over 0.1 eV for 29 (18%), by 1.12 eV at most, and only a higher one for 25. It found one for 1 of the 2 that had none.", "In 14 random cases with no spin in the narrower cells, VASP's r²SCAN+rVV10 gave the saddles' heights over their two ends within 0.008 eV of this program's on average (1.0% of their mean size), and 0.04 eV at worst."], "outcome": "The top is a saddle that was converged on DFT's forces, with a negative curvature along its mode. DFT relaxations from its two sides gave the structures before and after it. Those could stop at 0.05 eV/Å, so either may be a shelf and no true minimum.", "top_above_the_reactants_eV": {"covered": {"rev-vdW-DF2": 0.6, "r²SCAN+rVV10": 0.79, "optB88-vdW": 0.78, "RPBE": 1.18, "range": "0.58 eV, 69% of their mean size (0.19 eV without RPBE)"}, "clean": {"rev-vdW-DF2": 0.74, "r²SCAN+rVV10": 0.8, "optB88-vdW": 0.78, "RPBE": 0.84}}, "top_above_the_free_molecule_eV": {"covered": {"rev-vdW-DF2": -0.23, "r²SCAN+rVV10": -0.22, "optB88-vdW": -0.11, "RPBE": 1.68, "range": "1.91 eV, 341% of their mean size (0.12 eV without RPBE)", "signs": "differ, but only by RPBE's"}, "clean": {"rev-vdW-DF2": -0.02, "r²SCAN+rVV10": -0.11, "optB88-vdW": 0.0, "RPBE": 0.72}}, "top_above_the_products_eV": {"covered": {"rev-vdW-DF2": 1.06, "r²SCAN+rVV10": 1.2, "optB88-vdW": 1.31, "RPBE": 1.96, "range": "0.90 eV, 65% of their mean size (0.25 eV without RPBE)"}, "clean": {"rev-vdW-DF2": 1.43, "r²SCAN+rVV10": 1.57, "optB88-vdW": 1.43, "RPBE": 1.3}}, "reaction_energy_eV": {"covered": {"rev-vdW-DF2": -0.46, "r²SCAN+rVV10": -0.41, "optB88-vdW": -0.53, "RPBE": -0.79, "range": "0.38 eV, 69% of their mean size (0.12 eV without RPBE)", "signs": "agree"}, "clean": {"rev-vdW-DF2": -0.69, "r²SCAN+rVV10": -0.77, "optB88-vdW": -0.65, "RPBE": -0.46}}, "rise_of_the_top_from_the_clean_face_eV": {"rev-vdW-DF2": -0.21, "r²SCAN+rVV10": -0.1, "optB88-vdW": -0.11, "RPBE": 0.96, "range": "1.17 eV, 339% of their mean size (0.11 eV without RPBE)", "signs": "differ, but only by RPBE's"}, "rates": {"about": "By transition-state theory, at kT/h over the highest in free energy of the top and the two sides, with no tunnelling, diffusion or count of equivalent paths. Where two fragments meet, a constant is per site, and is to be multiplied by both coverages. The adsorbate's atoms vibrate harmonically on a rigid slab, with imaginary modes and those under 50 cm⁻¹ raised to that, which understates the entropy of what is loosely bound. They leave out the layer's own vibrations and the entropy of its arrangements.", "°C": [200, 300, 400], "forward": {"rev-vdW-DF2_zero_point_change_to_the_top_eV": -0.25, "rev-vdW-DF2_prefactor_over_the_top_at_300_°C_per_s": "1.8e+13", "log10_rate_constant_per_s": {"rev-vdW-DF2": [9.4, 10.1, 10.7], "r²SCAN+rVV10": [7.3, 8.5, 9.3], "optB88-vdW": [7.5, 8.6, 9.4], "RPBE": [3.2, 5.1, 6.4], "range": [6.2, 5.0, 4.3], "range_without_RPBE": [2.1, 1.6, 1.4]}}, "backward": {"rev-vdW-DF2_zero_point_change_to_the_top_eV": -0.09, "rev-vdW-DF2_prefactor_over_the_top_at_300_°C_per_s": "3.7e+13", "log10_rate_constant_per_s": {"rev-vdW-DF2": [3.1, 5.0, 6.3], "r²SCAN+rVV10": [1.6, 3.8, 5.3], "optB88-vdW": [0.4, 2.8, 4.5], "RPBE": [-6.5, -3.0, -0.4], "range": [9.6, 8.0, 6.7], "range_without_RPBE": [2.7, 2.2, 1.8]}}, "from_the_gas": {"about": "Of an ideal gas that is trapped at every collision, and then either leaves or takes this step, on 15 sites a nm². It assumes a free way to where the path begins, which may be a ready hole in the layer, so the real chance may be orders of magnitude lower.", "collisions_per_site_and_s_at_10_Pa": [14000.0, 13000.0, 12000.0], "log10_chance_per_collision_if_the_way_in_is_free": {"rev-vdW-DF2": [-0.1, -0.3, -0.6], "r²SCAN+rVV10": [-0.2, -0.4, -0.7], "optB88-vdW": [-0.8, -1.2, -1.4], "RPBE": [-19.8, -16.9, -14.8], "range": [19.7, 16.6, 14.2], "range_without_RPBE": [0.7, 0.9, 0.8]}}}, "in_rev-vdW-DF2": {"apart": {"CH3OH*": "O to 1 Ru", "CH3O*": "O to 3 Ru", "H*": "H to 3 Ru"}, "along_the_path": {"before": {"eV_against_the_top_on_the_structures_mesh": -0.56, "parting_O5–H6_Å": 0.98, "bonded": "O to 1 Ru"}, "top": {"eV_against_the_top_on_the_structures_mesh": 0.0, "parting_O5–H6_Å": 1.4, "bonded": "O to 1 Ru; H to 1 Ru"}, "after": {"eV_against_the_top_on_the_structures_mesh": -1.15, "parting_O5–H6_Å": 2.86, "bonded": "O to 3 Ru; H to 3 Ru"}}, "at_the_top": {"bonds_to_the_slab_Å": {"O5–Ru(s)": [2.16], "H6–Ru(s)": [1.89]}, "own_bonds_Å": {"C1–H2": 1.1, "C1–H3": 1.1, "C1–H4": 1.1, "C1–O5": 1.43}, "bader_charge_e": -0.36, "bader_charges_e": {"C1": 0.48, "H2": 0.01, "H3": 0.04, "H4": -0.01, "O5": -0.99, "H6": 0.11}, "work_function_eV": {"the_layer_alone": 3.63, "with_it": 3.94}, "wavenumbers_cm-1": "1100i 68 136 158 168 201 312 561 903 978 1114 1115 1390 1419 1436 2901 2967 2991", "to_the_nearest_spectators_Å": ["H2–H(l) 2.30", "H2–H(l) 2.41", "H3–O(l) 2.44"], "structure_Å": "C1 0.00 0.00 3.10; H2 -1.10 -0.05 3.07; H3 0.31 1.04 3.31; H4 0.37 -0.67 3.90; O5 0.57 -0.41 1.86; H6 -0.06 -1.47 1.21; Ru(s) 0.07 0.24 -0.13; Ru(s) -1.26 -2.08 -0.12; H(l) -2.08 2.00 2.73; H(l) -3.20 -1.24 3.03; O(l) 0.03 2.76 1.60"}}, "notes": ["Some of the clean face's values are from a cell of another width.", "In RPBE the reactant lies above the free molecule at this structure, so barriers and rates from that state mean little there."], "doubts": ["The barrier to getting through the layer from the gas has no estimate here, and may be what limits this step."], "run_times": ["a search for a fragment's layers with the learned potential PET-MAD (226 atoms): 8,138 s on 16 vCPUs (AMD EPYC).", "anneals by molecular dynamics, and relaxations with a learned potential, and not DFT (156 atoms): 108 s on one shared H100.", "relaxations with a learned potential, and not DFT (156 atoms): 3 s on one shared H100.", "rev-vdW-DF2 relaxation of a slab in our DFT code, 4 runs (156 atoms): 301 to 1,219 s each on 16 vCPUs (AMD EPYC).", "a run of our DFT code that needed more memory (156 atoms): 382 s on 16 vCPUs (AMD EPYC).", "rev-vdW-DF2 single point on a slab in our DFT code, with a search for lower electronic states (156 atoms): 546 s on 32 vCPUs (AMD EPYC).", "a search for a fragment's poses with the learned potential PET-MAD (106 atoms): 218 s on 16 vCPUs (AMD EPYC).", "a search for a step's saddles with the learned potential PET-MAD, 2 runs (106 to 162 atoms): 910 to 3,018 s each on 16 vCPUs (Intel Xeon).", "a search for a fragment's poses among spectators with the learned potential PET-MAD (162 atoms): 1,416 s on 16 vCPUs (AMD EPYC).", "rev-vdW-DF2 search for a saddle and its ends in our DFT code, with the learned potential PET-MAD choosing the steps (162 atoms): 3,243 s on 16 vCPUs (Intel Xeon).", "rev-vdW-DF2 single point on a slab in our DFT code, with a search for lower electronic states, 3 runs (156 to 162 atoms): 96 to 5,067 s each on 16 vCPUs (AMD EPYC, Intel Xeon).", "r²SCAN+rVV10 single point on a slab in our DFT code, with a search for lower electronic states, 2 runs (156 to 162 atoms): 337 to 575 s each on 16 vCPUs (AMD EPYC).", "optB88-vdW single point on a slab in our DFT code, with a search for lower electronic states, 2 runs (156 to 162 atoms): 174 to 461 s each on 16 vCPUs (AMD EPYC, Intel Xeon).", "RPBE single point on a slab in our DFT code, with a search for lower electronic states, 2 runs (156 to 162 atoms): 103 to 143 s each on 16 vCPUs (AMD EPYC).", "rev-vdW-DF2 force constants of an adsorbate by finite differences in our DFT code (162 atoms): 1,275 s on 16 vCPUs (AMD EPYC)."]}